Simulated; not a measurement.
{"formula": "La2AgCuO2Te2", "space_group": "P-4m2", "property": "dielectric response", "method": {"name": "r²SCAN perturbation theory, at 0 K", "program": "dft"}, "notes": ["Our six compounds of Cu had electronic permittivities 15 to 38% too high.", "The indices and the reflectance, at normal incidence, hold well below the gap and above the vibrations, and the polarisability is by Clausius and Mossotti's relation. A single permittivity is a mean over directions, and the single index and the reflectance follow from the mean electronic permittivity. The principal indices are listed lowest first, and the birefringence is their spread.", "Tensors have x along a and y in the plane of a and b, and a Born tensor is that of the atom at its site's listed position, with a row for each direction of the field. An element's sites are numbered in the structure's order.", "The listed frequencies are harmonic, at Γ and transverse, with each degenerate set given once. Stability away from Γ wasn't calculated.", "The static permittivity is for a cell that keeps its shape, so it leaves out any part from a piezoelectric strain.", "The values leave out spin–orbit coupling.", "The remaining notes are on the crystal's structure and ground state.", "r²SCAN puts Cu's and Ag's filled d levels too high, so such a compound's gap is typically 0.6 to 1.1 eV too narrow, and can close.", "With spin–orbit coupling a gap in r²SCAN is usually too narrow, so it needn't be nearer the real one than the gap without."], "caution": "Some of these results are doubtful; see the notes after them.", "structure": {"cell": {"a": 4.21, "c": 9.703}, "sites": [["Ag", "1a", 0, 0, 0], ["La", "2g", 0, 0.5, 0.3793], ["Cu", "1b", 0.5, 0.5, 0], ["O", "1c", 0.5, 0.5, 0.5], ["O", "1d", 0, 0, 0.5], ["Te", "2g", 0, 0.5, 0.8127]], "relaxed_in": "r²SCAN", "starting_structure": "a calculated one from the Open Quantum Materials Database"}, "values": {"static_permittivity": 21.0, "electronic_permittivity": 7.68, "ionic_permittivity": 13.3, "refractive_index": 2.77, "principal_refractive_indices": [2.691, 2.811, 2.811], "birefringence": 0.12, "reflectance_below_the_gap": 0.221, "electronic_polarisability_Å3_per_formula_unit": 28.3, "static_permittivity_tensor": [[21.9, 0, 0], [0, 21.9, 0], [0, 0, 19.1]], "electronic_permittivity_tensor": [[7.9, 0, 0], [0, 7.9, 0], [0, 0, 7.24]], "born_charges_e": [{"site": "Ag", "mean": 0.86, "tensor": [[0.94, 0, 0], [0, 0.94, 0], [0, 0, 0.68]]}, {"site": "La", "mean": 4.82, "tensor": [[4.67, 0, 0], [0, 4.69, 0], [0, 0, 5.11]]}, {"site": "Cu", "mean": 1.02, "tensor": [[1.09, 0, 0], [0, 1.09, 0], [0, 0, 0.86]]}, {"site": "O1", "mean": -3.49, "tensor": [[-3.28, 0, 0], [0, -3.28, 0], [0, 0, -3.92]]}, {"site": "O2", "mean": -3.5, "tensor": [[-3.27, 0, 0], [0, -3.27, 0], [0, 0, -3.95]]}, {"site": "Te", "mean": -2.26, "tensor": [[-2.53, 0, 0], [0, -2.32, 0], [0, 0, -1.94]]}], "infrared_active_frequencies_cm-1": [38, 56, 66, 76, 81, 117, 132, 135, 273, 294, 390, 407], "permittivity_that_each_adds": [0.41, 0.06, 0.73, 1.14, 4.33, 0.22, 0.29, 0.86, 4.04, 0.0, 0.0, 1.22], "other_optical_frequencies_cm-1": [131, 178], "highest_polar_longitudinal_frequency_cm-1": 504}, "ground_state": {"method": "r²SCAN", "program": "dft", "energy_above_hull_meV_per_atom": 29, "magnetic_order": "none"}, "notes_on_the_results": {"notes": ["The k-mesh may be coarse for the vibrations. It wasn't refined further, since a small error in their forces would change the static permittivity by under 4%.", "Of the 13.3 that the ions add to the mean permittivity, 4.33 comes from the vibration at 81 cm⁻¹ (kinetic energy 51% Te, 24% Cu and 21% La), 4.04 from that at 273 cm⁻¹ (91% O) and 1.22 from that at 407 cm⁻¹ (92% O). The lowest vibration that adds 0.1 or more is at 38 cm⁻¹ (49% Ag, 37% Te and 12% La), and adds 0.41. The polar vibrations' mean frequency, weighted by what each adds and taken over inverse squares, is 95 cm⁻¹.", "The lowest optical vibration's kinetic energy is 49% Ag, 37% Te and 12% La, and the highest one's 92% O."], "on_the_method": {"known_error": "In our tests against measurements, in r²SCAN, electronic permittivities over 5, in transition metals' compounds, were typically 16% too high (12 crystals), and static ones from 20 to 40 were 16% off (20, mostly measured at room temperature)."}}, "run_times": {"this_property": ["r²SCAN DFPT Γ-point phonons, permittivity and Born charges with their ground state (8 atoms, 100 k-points, further k-points of its own for the field's response): 43 s on 16 vCPUs (AMD EPYC)."]}}